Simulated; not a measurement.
{"formula": "Hf2Te3", "space_group": "P2_1/m", "property": "optical response and colour of a metal", "method": {"name": "r²SCAN+rVV10", "program": "dft", "known_error": "In our tests on 21 metals, its reflectance near 633 nm missed the measured one by 4 percentage points in the median, but by 19 to 28 in copper, TiN and AuAl₂, and in an earlier test by 38 in VN."}, "notes": ["The spectrum is that of independent particles, without local fields or spin–orbit coupling. The free electrons' damping isn't calculated, but taken as 0.1 eV. The transitions between bands are smeared by 0.1 eV, and their lifetimes, which would smooth peaks and dips, are left out.", "A reflectance is a flat surface's at normal incidence, and the colour is that of its mirror reflection in daylight. They and ε are means over polarisations. The film is free-standing and has that mean ε, and the sunlight is AM1.5G. The sphere is far smaller than the wavelength, and a value for a range is a mean over photon energy. The dip is the lowest clear local minimum from 390 to 750 nm, and its place is only rough."], "caution": "Some of these results are doubtful; see the notes after them.", "values": {"unscreened_plasma_energy_of_free_electrons_eV": null, "polarisation_of_plasmon_and_onset": "none, as they are those of the mean ε", "lowest_plasmon_eV": null, "interband_onset_eV": null, "reflectance_percent": {"450 nm": 37, "550 nm": 34, "633 nm": 34, "650 nm": 34}, "permittivity_at_633_nm": {"ε1": 8.0, "ε2": 8.8}, "dip_in_reflectance": {"wavelength_nm": 720, "reflectance_percent": 32}, "interband_ε2": {"0.5 eV": 49, "0.75 eV": 36, "1 eV": 22, "1.25 eV": 8.8, "1.5 eV": 6.6, "2 eV": 8.9, "3 eV": 11, "5 eV": 8.4}, "colour_CIELAB": {"L*": 65, "a*": 2, "b*": -4, "C*": 4}, "sunlight_absorbed_by_an_opaque_piece_percent": 59, "daylight_through_a_10_nm_film_percent": 43, "width_of_hyperbolic_range_eV": 0.0, "absorption_of_a_small_sphere_in_water_um2_per_um3": {"400 to 700 nm": 12, "700 to 1350 nm": 8.6}, "mean_interband_ε2_from_800_to_2500_nm": 23}, "structure": {"cell": {"a": 7.24, "b": 3.987, "c": 9.955, "beta": 104.49}, "sites": [["Hf", "2e", 0.1348, 0.25, 0.1583], ["Hf", "2e", 0.2893, 0.25, 0.4944], ["Te", "2e", 0.53, 0.25, 0.3098], ["Te", "2e", 0.744, 0.25, 0.0068], ["Te", "2e", 0.9798, 0.25, 0.6586]], "relaxed_in": "r²SCAN+rVV10", "starting_structure": "a calculated one from the Alexandria database"}, "ground_state": {"method": "r²SCAN+rVV10", "program": "dft", "energy_above_hull_meV_per_atom": 9, "magnetic_order": "none"}, "notes_on_the_results": {"notes": ["In this method it is a semimetal, whose few free carriers depend on how the Fermi level is smeared. Their plasma energy comes out about 1.0 eV (1.2 along b, 1.1 at 26° from c and 0.6 at 12° from a), which is too rough to count as a value, and the plasmon gets none either.", "Up to 8 eV, the mean ε₂ of the transitions between bands has a local peak of 11 at 2.9 eV. It is already over 1 at 0.3 eV, the lowest energy that is looked at, so no onset is given.", "At 633 nm, depending on the polarisation, the reflectance runs from 31 to 38%, a contrast of 7 points.", "Between 0.5 and 5 eV, a small sphere of it in water absorbs with its most prominent peak at 1.45 eV, where its cross-section for each volume is 13 μm² per μm³ and ε is −2.5 + 7.8i for the polarisation that absorbs most. By 5 eV that cross-section has risen further, to 38. The sphere's plasmon needs ε₁ near −3.5 and a small ε₂.", "From 0.47 eV to 1.54 eV, ε₁ is negative for one polarisation and positive for another, and that is the widest of several such stretches. But to count as hyperbolic it has to be larger in size than ε₂ in both, and no such range is 0.05 eV wide. Within that stretch it comes nearest at 1.20 eV, where ε is −14 + 16i at 47° from c and 9.8 + 4.9i at 32° from a.", "The remaining notes are on the crystal's structure and ground state.", "The ground state's bands, in r²SCAN+rVV10, touch or overlap only slightly, and that functional can close a real gap."]}, "run_times": {"this_property": ["r²SCAN+rVV10 single point with independent-particle optics (10 atoms, 210 k-points, 105-point k-mesh for the optics, 198 bands, k·p interpolation between the k-points): 52 s on 16 vCPUs (AMD EPYC)."]}}